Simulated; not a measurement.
{"formula": "CoIr4Ga5", "space_group": "P4/mmm", "property": "electric field gradients and quadrupole couplings", "method": {"name": "r²SCAN", "program": "dft", "known_error": "These runs use the DFT code's usual PAW data, as the ground state did."}, "notes": ["The gradients are for atoms at rest. Vzz is the tensor's principal value of largest size. A coupling is the size of eQVzz/h, for the isotope's tabulated quadrupole moment Q (Stone, IAEA, INDC(NDS)-0833, 2021). A site's number counts its element's sites in the structure's order.", "Spin–orbit coupling is left out, which can move the gradients at and beside Ir. In our tests it moved some heavy elements' by next to nothing, and Bi's in Bi₂Se₃ by over half.", "The gradients are those of the magnetic state, whose order, uneven filling of the orbitals or slight distortion can give a site a gradient or an asymmetry that the structure's symmetry forbids. Where it makes a site's atoms differ, the largest is given. An NQR line leaves out the hyperfine field of that order, which would split it.", "The remaining notes are on the crystal's structure and ground state.", "r²SCAN puts the magnetic metals Cr, Fe and Co too low in energy beside many of their compounds, so one that has been made can seem unstable, most of all where that element is among its competing phases.", "r²SCAN can give a metal moments that are too large, or that the real one lacks, and can choose the wrong order."], "caution": "Some of these results are doubtful; see the notes after them.", "structure": {"cell": {"a": 2.99, "c": 15.049}, "sites": [["Co", "1a", 0, 0, 0], ["Ir", "2g", 0, 0, 0.1947], ["Ir", "2g", 0, 0, 0.3985], ["Ga", "1d", 0.5, 0.5, 0.5], ["Ga", "2h", 0.5, 0.5, 0.0892], ["Ga", "2h", 0.5, 0.5, 0.2949]], "relaxed_in": "r²SCAN", "starting_structure": "a calculated one from the Alexandria database"}, "values": {"sites": {"Co": {"Vzz_1e21_V_per_m2": 0.75, "asymmetry": 0.0, "isotope": "59Co", "quadrupole_coupling_size_MHz": 7.59, "highest_NQR_line_MHz": 1.63}, "Ir1": {"Vzz_1e21_V_per_m2": 0.8, "asymmetry": 0.0, "Vzz_axis": "along c", "isotope": "191Ir", "quadrupole_coupling_size_MHz": 15.9, "highest_NQR_line_MHz": 7.93}, "Ir2": {"Vzz_1e21_V_per_m2": 4.12, "asymmetry": 0.0, "Vzz_axis": "along c", "isotope": "191Ir", "quadrupole_coupling_size_MHz": 81.2, "highest_NQR_line_MHz": 40.6}, "Ga1": {"Vzz_1e21_V_per_m2": -0.13, "asymmetry": 0.0, "isotope": "69Ga", "quadrupole_coupling_size_MHz": 0.548, "highest_NQR_line_MHz": 0.274}, "Ga2": {"Vzz_1e21_V_per_m2": -1.07, "asymmetry": 0.0, "isotope": "69Ga", "quadrupole_coupling_size_MHz": 4.41, "highest_NQR_line_MHz": 2.2}, "Ga3": {"Vzz_1e21_V_per_m2": -0.22, "asymmetry": 0.0, "isotope": "69Ga", "quadrupole_coupling_size_MHz": 0.905, "highest_NQR_line_MHz": 0.452}}}, "ground_state": {"method": "r²SCAN", "program": "dft", "energy_above_hull_meV_per_atom": 32, "magnetic_order": "antiferromagnetic", "kind_of_order_is_decided_in_this_method": false}, "notes_on_the_results": {"notes": ["At Ir1, a coarser mesh of k-points changes the gradient by 16%.", "At Ir2, a coarser mesh of k-points changes the gradient by 5%.", "By Löwdin's projections in the DFT code, Ir1's d orbitals hold 8.14 electrons, and dxy + dx²−y² − (dxz + dyz)/2 − dz² is −0.03, with z along the axis of Vzz; Ir2's d orbitals hold 8.14 electrons, and dxy + dx²−y² − (dxz + dyz)/2 − dz² is 0.00, with z along the axis of Vzz. These counts move charge from anions to cations, so they compare only between sites with like neighbours, and to about 0.03 electron. A positive imbalance makes Vzz more positive, but uneven p orbitals, which aren't counted, often outweigh it.", "The gradient at Ir1 and Ir2 is less sure than the known error says.", "At Co, Ga1, Ga2 and Ga3, a coarser mesh of k-points may change the gradient by up to a quarter, or by 0.04 × 10²¹ V/m² where it is small.", "The remaining notes are on the crystal's structure and ground state.", "The magnetic order is undecided, since the lowest states are too close to rank with confidence."]}, "run_times": {"this_property": ["r²SCAN single point with electric field gradients (20 atoms, 900 k-points, spin-polarised): 84 s on 16 vCPUs (Intel Xeon).", "r²SCAN single point with electric field gradients on a coarser k-mesh as a check (20 atoms, 324 k-points, spin-polarised): 2.5 min on 4 vCPUs (Intel Xeon).", "r²SCAN single point (20 atoms, 338 k-points, spin-polarised): 2.0 min on 16 vCPUs (AMD EPYC).", "Together these used 65 vCPU-minutes."]}}